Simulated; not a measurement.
{"material": "amorphous SiO₂/largely crystalline HfO₂ with an oxide layer of 50% Na and 50% Tc, at 10.9×10¹⁴ cations/cm²", "family": "thinner and thicker dipole layers between amorphous silica and largely crystalline hafnia", "design": {"dopant": "Na", "codopant": "Tc", "share": 50, "cations": 12}, "added_cations_1e14_per_cm2": {"Na": 5.44, "Tc": 5.44}, "method": "Learned potentials made this structure. NEP89 quenched the two films, and PET-MAD relaxed them, and then, with every mass set to 25 u, melted the middle of the stack at 5000 K, held it at 3200 K for 4.5 ps, cooled it to 1400 K in 9 ps and then to 100 K, and relaxed it. r²SCAN at 500 eV (PAW, Γ point, dipole correction) then relaxed it for up to 12 steps, towards 0.12 eV/Å. Atoms tagged 0 stayed where the potentials put them, and those tagged 2 moved as one body. The undoped stacks' and crystalline oxides' values were calculated beforehand in the DFT code, with the same PAW files. A threshold shift is the vacuum step of a blank, which is the same stack with a layer of HfO₂, less this stack's. In trials with Tc alone, at eight cations a cell, no chain of bonds joined the silica to the hafnia in 8 of 11 cells. The shift of such a cell is that of two separate faces with the oxide between them, and not of a bonded gate stack. The blank's layer has as many cations as this one. What HSE06 adds to the blank is taken from a blank with eight. No cell was tested for whether bonds still join the silica to the hafnia.", "check_against_measurements": "At this dose the method failed its check. With La, Al and Y, mean shifts from the blank were 0.37 V off, where predicting no shift gives 0.29, though the three came out in the measured order. From the stack with no layer, which wasn't the check's zero, they were 0.20 V off. The measured values were interpolated or scaled from other doses, and the other elements and quantities are unchecked at this one. No measured shift was compared for Na. No measured shift was compared for Tc.", "limits": "There is no silicon channel, gate metal or fixed charge, and the layer was put at the interface by hand. The potentials have no explicit long-range electrostatics. PET-MAD's energies favour large dipoles more than r²SCAN's do, so it probably exaggerates differences between layers. The slab's free faces can set its gap. The melt's height is fixed by an assumed volume for each oxide, which the added thickness mostly repeats.", "note": "This is one small glass. Its step scatters from glass to glass by 0.6 to 1.2 V, depending on the layer, so only the mean of many is a prediction. A state's shares are as the DFT code divides it among the atoms, and another division would give other shares.", "zero_of_the_shifts": "The blank only adds HfO₂ to HfO₂, which should shift nothing, yet its vacuum step lies 0.41 ± 0.05 V from that of the stack with no layer, for an unknown cause. So the zero of these shifts is unsure by about that much, and those from the blank were mostly more negative than the measured ones.", "r2SCAN": {"vacuum_step_hafnia_less_silica_eV": -1.22, "slab_gap_eV": 1.901, "highest_filled_state_shares": {"Si": 0.0, "O": 0.95, "Hf": 0.05, "Tc": 0.0, "Na": 0.0}, "lowest_empty_state_shares": {"Si": 0.01, "O": 0.48, "Hf": 0.0, "Tc": 0.51, "Na": 0.0}, "threshold_shift_V": 0.174, "largest_force_left_eV_per_angstrom": 0.809, "dopants": {"Na": {"effective_coordination_number": 4.07, "oxygen_bond_angstrom": 2.37, "share_of_its_oxygens_on_Si": 0.25, "share_of_its_oxygens_on_Hf": 0.5}, "Tc": {"effective_coordination_number": 3.96, "oxygen_bond_angstrom": 1.725, "share_of_its_oxygens_on_Si": 0.16, "share_of_its_oxygens_on_Hf": 0.2}}, "Si_O_Si_bridges": 45, "oxygens_on_one_Si": 6, "O_O_bonds": 0}, "structure_from_the_learned_potentials": {"cell_angstrom": [10.5, 10.5, 32.0], "elements": "Si O O Si Si Si Si O O Si Si O Si O O O O O O Si O O Si O O O O Si O Si O Si O O O O O O Si O O O Si O Si O Si Si O Si O Si Si O O Si O O O O O O O Si O Si O O O O O O O O O Hf Hf Hf O O O Hf O Hf O Hf O Hf Hf Hf O O O Hf O O Hf Hf O O Hf Hf O O O Hf O O Hf O O Hf O O O O O Hf Hf O O Hf O O Hf O O Hf Hf O O O O O O O O O O O Hf O O O O O O O Tc O O Na O O Na O O O O O Tc Na O O Na O Tc O O Tc O Na O O O O O Tc Tc Na", "tags": "000110000011010101110110011001011111011101001111100011011110010010101010121212222212222122112112112121211122111211212122112212222111211211211122111111111111111111111111111111111111", "positions_angstrom": [[0.76, 0.581, 5.825], [4.452, 4.374, 7.991], [8.65, 3.185, 6.714], [3.768, 1.779, 11.232], [8.585, 4.005, 10.233], [4.683, 7.5, 6.525], [5.706, 1.906, 5.918], [0.191, 9.733, 6.532], [2.17, 0.05, 5.173], [8.631, 1.666, 6.125], [6.506, 6.513, 10.617], [5.018, 7.17, 10.17], [9.533, 9.768, 7.675], [7.538, 1.725, 12.452], [4.379, 6.017, 5.912], [0.845, 3.766, 13.389], [1.183, 1.844, 6.751], [1.207, 9.922, 11.473], [9.665, 0.952, 11.081], [8.077, 1.304, 10.974], [5.341, 3.475, 5.653], [5.308, 9.742, 9.093], [4.548, 4.37, 11.818], [3.704, 10.429, 7.428], [3.813, 7.754, 7.881], [3.007, 9.148, 15.427], [1.291, 4.995, 11.143], [9.352, 4.511, 7.318], [2.787, 3.875, 6.014], [1.895, 3.905, 12.181], [4.206, 8.718, 5.534], [9.691, 3.951, 13.202], [10.247, 9.876, 9.135], [7.349, 10.35, 10.694], [9.17, 5.33, 13.72], [4.063, 6.698, 14.772], [7.197, 1.58, 5.375], [7.061, 7.676, 11.711], [3.167, 4.488, 8.953], [9.706, 0.089, 14.354], [8.646, 0.603, 7.368], [3.82, 4.422, 10.386], [1.56, 3.396, 6.962], [2.054, 3.38, 8.507], [4.4, 8.367, 9.28], [7.856, 2.541, 9.95], [1.092, 6.072, 9.981], [2.752, 9.531, 11.499], [3.081, 8.866, 10.092], [7.62, 7.162, 7.673], [9.89, 1.242, 5.132], [4.726, 0.668, 8.458], [7.718, 9.156, 11.779], [3.682, 0.3, 11.893], [8.622, 8.436, 7.67], [10.267, 9.967, 10.744], [7.198, 7.023, 9.188], [4.081, 1.556, 9.652], [4.896, 2.757, 11.917], [9.582, 4.357, 8.914], [0.354, 4.46, 6.683], [0.137, 7.238, 10.07], [4.675, 0.869, 5.198], [4.265, 4.461, 6.367], [9.331, 8.926, 11.597], [3.661, 10.243, 5.803], [2.254, 5.854, 8.899], [8.454, 5.859, 7.089], [3.073, 8.405, 12.657], [5.608, 1.663, 7.535], [9.462, 3.744, 11.579], [6.298, 7.531, 6.786], [7.728, 1.682, 22.458], [6.471, 1.505, 26.866], [6.831, 8.436, 19.378], [5.033, 1.504, 25.34], [6.058, 1.466, 21.363], [10.289, 4.999, 25.336], [6.145, 10.253, 25.053], [8.916, 4.998, 26.804], [3.62, 6.759, 24.86], [10.283, 1.503, 25.337], [4.785, 10.315, 21.052], [5.031, 8.505, 25.346], [3.618, 10.257, 24.857], [7.618, 10.252, 26.438], [8.878, 3.244, 24.852], [3.493, 6.94, 22.701], [7.621, 6.751, 26.438], [7.622, 3.248, 26.436], [1.263, 9.805, 19.387], [0.021, 10.184, 21.544], [3.66, 8.509, 26.818], [8.088, 10.191, 19.311], [8.372, 6.583, 17.608], [8.871, 6.754, 24.853], [3.491, 10.463, 22.675], [8.985, 10.372, 22.763], [1.219, 8.504, 26.865], [2.683, 4.675, 19.781], [2.368, 6.754, 26.442], [9.057, 3.187, 22.734], [6.154, 3.252, 25.044], [10.104, 1.502, 23.31], [9.767, 6.516, 21.002], [0.769, 1.301, 20.527], [0.905, 3.251, 25.045], [6.477, 5.0, 26.866], [8.239, 6.935, 19.633], [7.261, 5.196, 19.811], [2.427, 8.85, 22.104], [2.37, 3.251, 26.439], [10.147, 2.922, 21.054], [6.921, 1.254, 19.554], [0.898, 6.753, 25.052], [4.871, 8.556, 23.136], [0.896, 10.254, 25.051], [8.841, 6.47, 22.788], [2.366, 10.255, 26.442], [8.912, 8.503, 26.808], [5.523, 6.61, 17.408], [5.833, 8.56, 21.186], [3.661, 1.504, 26.814], [3.627, 3.25, 24.856], [6.011, 5.143, 21.416], [6.146, 6.754, 25.054], [1.225, 5.001, 26.865], [10.282, 8.504, 25.338], [5.038, 5.001, 25.341], [10.11, 4.93, 23.244], [2.521, 5.633, 17.144], [9.786, 8.368, 23.078], [8.868, 10.254, 24.851], [5.4, 3.297, 21.14], [4.94, 1.348, 23.183], [6.472, 8.503, 26.868], [7.322, 1.065, 15.359], [7.624, 4.721, 22.596], [1.219, 1.507, 26.866], [9.689, 0.899, 19.25], [0.71, 8.2, 21.121], [7.041, 7.372, 15.216], [3.665, 5.002, 26.81], [8.912, 1.498, 26.811], [1.718, 6.526, 22.074], [0.859, 0.377, 16.917], [1.977, 2.014, 19.019], [7.257, 7.131, 21.689], [2.891, 7.852, 14.38], [8.925, 9.75, 17.465], [1.359, 7.126, 14.53], [2.557, 4.446, 15.155], [3.83, 0.268, 17.709], [7.525, 9.81, 13.259], [7.043, 5.739, 13.573], [1.691, 7.211, 19.458], [7.494, 9.879, 21.458], [4.707, 6.855, 21.008], [4.605, 2.784, 18.385], [9.541, 8.598, 19.684], [6.945, 6.325, 16.56], [8.437, 3.076, 19.133], [4.695, 5.267, 23.097], [6.899, 4.74, 15.947], [0.798, 4.773, 21.274], [9.144, 2.645, 14.06], [1.8, 5.645, 18.69], [0.23, 4.972, 18.633], [0.636, 8.223, 17.216], [3.314, 1.864, 17.825], [2.312, 1.322, 21.888], [9.724, 7.483, 13.575], [2.872, 2.488, 16.29], [5.612, 5.534, 11.937], [7.49, 5.12, 10.555], [2.308, 2.49, 11.494], [3.265, 4.538, 12.863], [0.198, 9.696, 17.906], [8.305, 0.964, 14.016], [3.549, 3.226, 22.612]]}, "structure_after_r2SCAN": {"cell_angstrom": [10.5, 10.5, 32.0], "elements": "Si O O Si Si Si Si O O Si Si O Si O O O O O O Si O O Si O O O O Si O Si O Si O O O O O O Si O O O Si O Si O Si Si O Si O Si Si O O Si O O O O O O O Si O Si O O O O O O O O O Hf Hf Hf O O O Hf O Hf O Hf O Hf Hf Hf O O O Hf O O Hf Hf O O Hf Hf O O O Hf O O Hf O O Hf O O O O O Hf Hf O O Hf O O Hf O O Hf Hf O O O O O O O O O O O Hf O O O O O O O Tc O O Na O O Na O O O O O Tc Na O O Na O Tc O O Tc O Na O O O O O Tc Tc Na", "tags": "000110000011010101110110011001011111011101001111100011011110010010101010121212222212222122112112112121211122111211212122112212222111211211211122111111111111111111111111111111111111", "positions_angstrom": [[0.76, 0.581, 5.825], [4.452, 4.374, 7.991], [8.65, 3.185, 6.714], [3.754, 1.811, 11.229], [8.544, 3.985, 10.186], [4.683, 7.5, 6.525], [5.706, 1.906, 5.918], [0.191, 9.733, 6.532], [2.17, 0.05, 5.173], [8.631, 1.666, 6.125], [6.493, 6.493, 10.608], [5.013, 7.169, 10.165], [9.533, 9.768, 7.675], [7.467, 1.72, 12.368], [4.379, 6.017, 5.912], [0.784, 3.792, 13.362], [1.183, 1.844, 6.751], [1.207, 9.946, 11.458], [9.652, 0.952, 11.112], [8.068, 1.287, 10.917], [5.341, 3.475, 5.653], [5.304, 9.745, 9.095], [4.531, 4.399, 11.832], [3.704, 10.429, 7.428], [3.813, 7.754, 7.881], [2.932, 9.107, 15.448], [1.271, 5.027, 11.141], [9.352, 4.511, 7.318], [2.787, 3.875, 6.014], [1.874, 3.936, 12.184], [4.206, 8.718, 5.534], [9.624, 3.961, 13.156], [10.248, 9.904, 9.131], [7.389, 10.316, 10.61], [9.1, 5.329, 13.702], [4.374, 6.923, 14.674], [7.197, 1.58, 5.375], [7.079, 7.656, 11.69], [3.164, 4.495, 8.954], [9.643, 0.104, 14.33], [8.646, 0.603, 7.368], [3.821, 4.456, 10.385], [1.56, 3.396, 6.962], [2.054, 3.38, 8.507], [4.396, 8.37, 9.28], [7.866, 2.505, 9.873], [1.073, 6.076, 9.956], [2.751, 9.566, 11.495], [3.085, 8.865, 10.108], [7.62, 7.162, 7.673], [9.89, 1.242, 5.132], [4.726, 0.668, 8.458], [7.734, 9.135, 11.718], [3.676, 0.331, 11.894], [8.622, 8.436, 7.67], [10.268, 9.981, 10.736], [7.196, 7.022, 9.186], [4.083, 1.565, 9.652], [4.872, 2.786, 11.922], [9.582, 4.357, 8.914], [0.354, 4.46, 6.683], [0.088, 7.219, 9.997], [4.675, 0.869, 5.198], [4.265, 4.461, 6.367], [9.351, 8.918, 11.582], [3.661, 10.243, 5.803], [2.245, 5.858, 8.886], [8.454, 5.859, 7.089], [3.04, 8.453, 12.684], [5.608, 1.663, 7.535], [9.404, 3.753, 11.542], [6.298, 7.531, 6.786], [8.067, 1.629, 22.877], [6.774, 1.431, 27.294], [7.145, 8.35, 19.838], [5.336, 1.43, 25.768], [6.365, 1.374, 21.834], [10.591, 4.925, 25.764], [6.448, 10.179, 25.481], [9.219, 4.924, 27.232], [3.922, 6.685, 25.288], [10.586, 1.429, 25.765], [5.076, 10.216, 21.505], [5.333, 8.431, 25.774], [3.92, 10.183, 25.286], [7.921, 10.178, 26.866], [9.18, 3.17, 25.28], [3.791, 6.847, 23.12], [7.924, 6.678, 26.866], [7.924, 3.175, 26.864], [1.588, 10.188, 19.599], [0.34, 10.129, 21.955], [3.963, 8.435, 27.246], [8.337, 10.123, 19.746], [8.453, 6.834, 17.897], [9.174, 6.68, 25.281], [3.79, 10.365, 23.109], [9.313, 10.324, 23.189], [1.522, 8.43, 27.293], [2.698, 5.006, 19.494], [2.671, 6.68, 26.87], [9.411, 3.134, 23.146], [6.457, 3.178, 25.473], [10.439, 1.442, 23.729], [10.09, 6.469, 21.435], [1.091, 1.27, 20.952], [1.208, 3.177, 25.473], [6.78, 4.926, 27.294], [8.608, 6.889, 19.982], [7.574, 5.19, 20.2], [2.677, 8.753, 22.654], [2.673, 3.177, 26.867], [10.436, 2.899, 21.45], [7.131, 1.157, 20.001], [1.2, 6.679, 25.48], [5.176, 8.472, 23.57], [1.198, 10.181, 25.48], [9.161, 6.386, 23.213], [2.669, 10.181, 26.87], [9.215, 8.43, 27.236], [5.945, 7.9, 17.116], [6.155, 8.47, 21.643], [3.964, 1.43, 27.242], [3.929, 3.176, 25.284], [6.349, 5.09, 21.844], [6.449, 6.68, 25.482], [1.527, 4.927, 27.293], [10.585, 8.43, 25.766], [5.34, 4.927, 25.769], [10.442, 4.869, 23.668], [2.493, 6.401, 17.164], [10.119, 8.294, 23.499], [9.17, 10.18, 25.279], [5.761, 3.23, 21.565], [5.232, 1.275, 23.621], [6.775, 8.429, 27.296], [7.254, 1.053, 15.269], [7.963, 4.645, 22.995], [1.522, 1.433, 27.294], [9.923, 0.875, 19.697], [0.961, 8.128, 21.632], [7.966, 7.767, 15.203], [3.968, 4.928, 27.238], [9.214, 1.424, 27.239], [2.064, 6.397, 22.378], [0.906, 0.685, 17.151], [2.265, 2.353, 19.609], [7.582, 7.057, 22.128], [2.991, 7.833, 14.381], [9.073, 9.899, 17.867], [1.562, 6.924, 14.481], [2.007, 4.629, 15.299], [3.784, 0.893, 17.731], [7.485, 9.826, 13.177], [6.958, 5.97, 13.715], [2.082, 7.622, 19.866], [7.773, 9.821, 21.948], [5.02, 6.775, 21.444], [4.841, 3.171, 18.715], [9.861, 8.588, 20.107], [7.267, 7.032, 16.585], [8.312, 3.058, 19.442], [5.019, 5.187, 23.52], [6.73, 5.495, 16.084], [1.128, 4.74, 21.325], [9.064, 2.647, 14.0], [1.854, 6.282, 18.737], [0.196, 5.806, 18.787], [0.847, 8.5, 17.633], [3.41, 2.439, 18.244], [2.626, 1.235, 22.319], [9.752, 7.468, 13.592], [2.736, 3.314, 16.945], [5.619, 5.546, 11.957], [7.397, 5.056, 10.459], [2.294, 2.523, 11.491], [3.236, 4.582, 12.859], [0.391, 10.02, 18.247], [8.249, 0.961, 13.937], [3.86, 3.146, 23.058]]}, "run_times": ["melt and quench of 2 cells with the learned potential PET-MAD, 64 runs (180 atoms): 3,535 to 6,091 s each on 4 vCPUs (AMD EPYC).", "r²SCAN relaxation, 128 runs (180 atoms): 208 to 1,401 s each on 16 vCPUs (AMD EPYC, Intel Xeon).", "HSE06 single point (180 atoms): 2,008 s on 16 vCPUs (AMD EPYC)."]}